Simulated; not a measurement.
{"formula": "TiAs2Te6", "space_group": "C2/m", "property": "one free layer's structure and bands, and the energy to peel it off the crystal", "method": {"name": "r²SCAN+rVV10", "program": "dft", "known_error": "In our tests its exfoliation energies lay within the wide scatter of measurements for three crystals and 35% under the one measurement for a fourth, and of gapless layers only graphene has been compared, whose work function it put 0.3 eV too low."}, "notes": ["Energies are for each Å² that the layer has in the crystal.", "The layer's values leave out spin–orbit coupling.", "The shortest contact between the crystal's layers is Te–Te.", "The layer was relaxed with about 14 Å of vacuum between its images, keeping its symmetry, and wasn't tested for distortions or unstable vibrations. Its cell is converged to about 0.3% by its stress, with any steps made between relaxations in fixed cells.", "The space group and the ground state are the bulk crystal's, as are the sizes of the errors in the later notes, though their warnings about the method hold for the layer too."], "values": {"exfoliation_energy_meV_per_Å2": 23.1, "exfoliation_energy_meV_per_atom": 104, "layer_band_gap_eV": 0.0, "layer_states_at_fermi_level_per_eV_per_atom": 0.39, "layer_work_function_eV": 5.15, "layer_magnetic_order": "none", "layer_thickness_between_outermost_nuclei_Å": 3.49, "layer_strain_when_freed_percent": {"least": -3.8, "greatest": -0.3}, "layer_spacing_in_the_crystal_Å": 6.27, "shortest_contact_between_layers_Å": 3.58}, "structure": {"free_layer": {"layer_group_in_its_standard_setting": "c2/m11", "cell": {"a": 3.624, "b": 10.818, "gamma": 99.64}, "columns": ["element", "x", "y", "height_Å"], "atoms": [["Ti", 0.0, 0.0, 0.0], ["As", 0.332, 0.6641, -0.126], ["As", 0.668, 0.3359, 0.126], ["Te", 0.2279, 0.4558, -1.743], ["Te", 0.8958, 0.7916, -1.716], ["Te", 0.556, 0.112, -1.685], ["Te", 0.444, 0.888, 1.685], ["Te", 0.1042, 0.2084, 1.716], ["Te", 0.7721, 0.5442, 1.743]], "relaxed_in": "r²SCAN+rVV10"}, "bulk_crystal": {"cell": {"a": 14.411, "b": 3.766, "c": 9.519, "beta": 101.78}, "sites": [["Ti", "2a", 0, 0, 0], ["As", "4i", 0.3297, 0, 0.6628], ["Te", "4i", 0.0157, 0, 0.2958], ["Te", "4i", 0.3168, 0, 0.3587], ["Te", "4i", 0.3579, 0, 0.9728]], "relaxed_in": "r²SCAN+rVV10", "starting_structure": "a calculated one from the Alexandria database"}}, "ground_state": {"method": "r²SCAN+rVV10", "program": "dft", "energy_above_hull_meV_per_atom": 71, "magnetic_order": "none"}, "run_times": {"this_property": ["r²SCAN+rVV10 single point, 14 runs (9 atoms): from 9 s (75 k-points, cell with vacuum) to 39 s (825 k-points) on 16 vCPUs, summing to 5.4 min.", "r²SCAN+rVV10 relaxation in a fixed cell, 9 runs (9 atoms, 75 k-points, cell with vacuum): from 16 s (4 steps) to 28 s (8 steps) on 16 vCPUs, summing to 3.3 min.", "r²SCAN+rVV10 single point with band energies (9 atoms, 75 k-points, bands at 96 k-points, cell with vacuum): 21 s on 16 vCPUs (AMD EPYC).", "Together these used 2.4 vCPU-hours."]}}